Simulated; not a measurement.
{"formula": "NaLuS2", "space_group": "R-3m", "property": "the gap in a hybrid whose share of exact exchange follows the crystal's screening", "method": {"name": "a dielectric-dependent hybrid, starting from the crystal as relaxed in r²SCAN", "program": "dft", "run_in": "DD-r²SCANH with spin–orbit coupling", "in_general": "DD-r²SCANH is r²SCAN with a share 1/ε∞ of exact exchange at every range. Elements beyond Ni bring spin–orbit coupling, except beside some lanthanides. Zero-point motion, narrowing wide gaps by up to 1 eV, is omitted. Allowing for both, over 39 solids (Riemelmoser et al., 2026, Nat. Commun. 17, 8323) its mean error was 0.1 eV for gaps under 4.5 eV and 0.4 above. HSE06 rivals it only below 2 eV. The DFT code gives the permittivity and the levels, and our own scripts find the band edges among them.", "caveats": ["This hybrid has no fitted number, but its authors chose r²SCAN as its base by agreement with measured band gaps, and this crystal may have been among those compared."]}, "notes": ["The DFT code calculated the crystal as relaxed in r²SCAN, with no atom moved, in the dielectric-dependent hybrid DD-r²SCANH, which here is r²SCAN with 20.7% exact exchange at every range."], "structure": {"cell": {"a": 3.886, "c": 19.825}, "sites": [["Na", "3a", 0, 0, 0], ["Lu", "3b", 0, 0, 0.5], ["S", "6c", 0, 0, 0.2414]], "relaxed_in": "r²SCAN", "starting_structure": "a measured one from the Crystallography Open Database"}, "values": {"band_gap_by_DD-r²SCANH_in_eV": 3.9, "excess_of_the_least_direct_gap_over_the_band_gap_by_DD-r²SCANH_in_eV": 1.09, "electronic_permittivity_by_r²SCAN": 4.84}, "notes_on_the_results": {"notes": ["That share is the inverse of the electronic permittivity, which by perturbation theory in r²SCAN is 4.84, the mean of the principal values 4.03, 5.24 and 5.24.", "Band gap in DD-r²SCANH, with spin–orbit coupling: 3.90 eV, indirect, from Γ to the zone-boundary point k = (0, 0.5, 1). The least direct gap is 4.99 eV, at the zone-boundary point k = (0, 0.5, 1). Without the coupling the band gap is 3.96 eV. Here k is in the reciprocal axes of the conventional cell."]}, "run_times": {"this_calculation": ["r²SCAN DFPT permittivity and Born charges with their ground state (4 atoms, 108 k-points, further k-points of its own for the field's response): 9 s on 4 vCPUs (AMD EPYC).", "r²SCAN-based global hybrid single point with band energies (4 atoms, 108 k-points, bands at 2 k-points): 12 s on 16 vCPUs (AMD EPYC).", "r²SCAN+SOC single point with band energies (4 atoms, 64 k-points, with a search for the band edges over many further k-points): 6 s on 4 vCPUs (AMD EPYC).", "r²SCAN-based global hybrid+SOC single point (4 atoms, 108 k-points): 26 s on 16 vCPUs (AMD EPYC).", "Together these used 11 vCPU-minutes."]}}